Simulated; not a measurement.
{"formula": "Sm3Si2O6Cl5", "space_group": "C2/m", "property": "pair of antisites", "of": {"defect": "Si and Sm on each other's sites", "charge": 0}, "method": {"name": "r²SCAN supercell, relaxed in a fixed cell", "program": "our DFT code", "known_error": "It wasn't checked against measurement; in our tests larger cells changed it by up to 0.52 eV, and may change it by more where the two atoms aren't neighbours or leave their sites."}, "notes": ["Only the neutral defect was calculated, though in a crystal with a gap a charged one may cost less.", "An element's sites are numbered in the order in which the structure lists them.", "The remaining notes are on the crystal's structure and ground state.", "Sm is calculated as trivalent, with its 4f electrons held in the core, so their moment and levels are left out. Its PAW file is pslibrary's, regenerated with an added f projector that was set by agreement with VASP.", "Sm's empty 4f level may really lie below the conduction band, and narrow the gap.", "The gap in r²SCAN is usually too narrow, unless a real 4f level lies inside it."], "values": {"energy_to_exchange_two_nearby_atoms_eV": null}, "structure": {"cell": {"a": 10.64, "b": 10.579, "c": 11.913, "beta": 103.1}, "sites": [["Sm", "4e", 0.25, 0.25, 0], ["Sm", "8j", 0.1665, 0.248, 0.6687], ["Si", "8j", 0.036, 0.1445, 0.1419], ["O", "4g", 0, 0.1465, 0], ["O", "4i", 0.0464, 0, 0.1865], ["O", "8j", 0.086, 0.2155, 0.828], ["O", "8j", 0.1736, 0.2147, 0.1719], ["Cl", "4i", 0.2314, 0, 0.6684], ["Cl", "4i", 0.3157, 0, 0.0036], ["Cl", "4i", 0.3819, 0, 0.3588], ["Cl", "8j", 0.106, 0.2127, 0.4203]], "relaxed_in": "r²SCAN", "starting_structure": "a calculated one from the Materials Project"}, "ground_state": {"method": "r²SCAN", "program": "our DFT code", "energy_above_hull_meV_per_atom": 12, "magnetic_order_without_4f_moments": "none"}, "notes_on_the_results": {"notes": ["Its energy isn't settled. Of the 26 atoms over 5.1 Å away, it moves 3 by more than the 0.5 Å that is allowed. The largest such move is Cl's 0.89 Å, so the supercell may be too small for it, or the crystal unstable. In a supercell of 64 atoms that repeats every 10.6 Å, the calculation gave 5.08 eV for the exchange of Si–Sm2 (3.62 Å). The swap is set against the supercell relaxed without it, which lies 0.15 eV under the undistorted crystal. A lone swap's energy in this crystal may be very different, so nothing here counts as a value. A learned potential (PET-OMat) gave DFT its first guess."]}, "run_times": {"this_property": ["The learned potential PET-OMat, relaxations of a supercell with an antisite pair (64 atoms, 2 defect positions): 1.8 min on 16 vCPUs (AMD EPYC).", "Our DFT code, r²SCAN relaxation in a fixed cell, 2 runs (64 atoms, 6 k-points, 9 steps): 31 to 39 s each on 16 vCPUs (AMD EPYC).", "Our DFT code, r²SCAN single point, 5 runs: from 14 s (32 atoms, 36 k-points) to 35 s (64 atoms, 6 k-points, spin-polarised) on 16 vCPUs, summing to 2.3 min.", "Our DFT code, r²SCAN single point (32 atoms, 12 k-points): 20 s on 4 vCPUs (Intel Xeon).", "Together these used 85 vCPU-minutes.", "Its runs, timed or not, include those on the perfect crystal."]}}